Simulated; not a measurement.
{"film": "CuAl2", "face": "θ-CuAl₂(101)", "precursor": "[Cu(iPr-amd)]2", "co_reactants": ["AlCl3", "H2"], "abbreviations": {"HiPr-amd": "N,N'-diisopropylacetamidine, C8H18N2", "iPr-amd": "N,N'-diisopropylacetamidinate, C8H17N2"}, "about": "A calculated cycle of thermal atomic layer deposition (ALD), in growth on one face of the film itself, so it says nothing of nucleation on another material. Its values are calculated, and use a measurement only where they say so. The precursor and the process may never have been tried, and volatility wasn't calculated. * marks an adsorbed species, (g) a gas and (s) a solid. Formulas show which atoms are joined, and no multiple bonds.", "caveat": "In rev-vdW-DF2's tests of this slab with Cl, CO and an adatom, a finer k-mesh than the energies' moved an energy of adsorption by up to 0.03 eV (2.5%), a wider cell (where the site was the same) by 0.01 eV (1.1%), and more held layers by 0.11 eV (10.4%), where the percentages are of those energies' mean size. By rev-vdW-DF2's static energies this ending would take up more Al even at the film's Al-poor limit, so a lone fragment here binds to a face that would probably be partly covered. The film is taken to be this form of the crystal, though it may grow in another, or be amorphous.", "series": ["Thermal ALD on θ-CuAl₂(101) with AlCl3 and then H2, in which the metal's precursor changes", "Thermal ALD on θ-CuAl₂(101) from [Cu(iPr-amd)]2, in which the co-reactant changes", "Thermal ALD from [Cu(iPr-amd)]2 and AlCl3 and then H2, in which the film or its face changes"], "conditions": "[Cu(iPr-amd)]2 at 10 Pa for 2 s, then AlCl3 at 100 Pa for 10 s, then H2 at 100 Pa for 10 s, each followed by 5 s in vacuum. Single Cu(iPr-amd) units are in equilibrium with larger molecules, which are taken to land as such units with no barrier. Single AlCl3 units are in equilibrium with larger molecules, which are taken to land as such units with no barrier.", "method": {"slab": "The slab was cut from the crystal at rev-vdW-DF2's lattice (a = 6.044, c = 4.870 Å), and is 6.3 Å thick, with its lowest 42% of atoms held and Al and Cu outermost. In rev-vdW-DF2 its surface energy is 20% above that of the lowest face that was tried, (001), at chemical potentials midway between those of the film's equilibria with its two neighbouring solids.", "dft": "Plane-wave PAW DFT in our DFT code. Each adsorbed fragment and each step was calculated alone on a slab about 11 to 14 Å wide. Learned potentials proposed poses and paths, and rev-vdW-DF2 gave the structures and the adsorbates' harmonic vibrations. r²SCAN+rVV10, optB88-vdW and RPBE are single points on those. optB88-vdW is close kin to rev-vdW-DF2, so their agreement shows little. RPBE has no dispersion, and can leave a molecule unbound on those structures, which acts as a false barrier to its landing, so its kinetics means little for bulky precursors.", "network": "The steps were listed by rule: the loss of each ligand, the scissions of small fragments, chosen transfers of H and of ligands, and the ways to volatile products. A step outside that list may be faster. A metal complex or silane that any of our cycles doses is taken only in the pose in which it lands, even where a step makes it on the face. Some have a form that is lower by 0.2 to about 2 eV, so such a step can be far too slow. A larger ligand breaks down only by the one or two routes that a rough search with the learned potential PET-MAD found easiest, and takes H in one order. That choice matters: for one Ru precursor, adding other cycles' carbon fragments cut the growth 7 to 600 times, and the precursor's own deposition thousands of times. The co-reactant by itself runs on all this cycle's steps, which depend on the precursor's ligands, so its own deposit, and whether growth counts as self-limited, can differ greatly between cycles on one face.", "rates": "Harmonic transition-state theory, on the adsorbates' own modes less a saddle's lowest, with those under 50 cm⁻¹ raised to that, and ideal gases with their full entropy. There's no tunnelling, and equivalent paths count once. Diffusion and a molecule's landing in its adsorbed state are assumed to have no barrier. An atom joins or leaves a solid, with no barrier, as a bare adatom. On a flat face a lone one usually lies well above the solid, so the last ligand may leave more easily at a real step or island. A metal atom can also do so with one of the face's O, as at a kink, and in a further run with one halogen. Either can give etching, which may or may not be real. Where DFT's layers of a compound film's own elements, or of Al or Zn, gather into islands, atoms also pass straight between those and the solids, which can speed etching as well as growth, though a step's values are a lone adatom's. Other atoms first have to leave theirs.", "simulation": "Our own mean-field rate equations, with 15 sites a nm² and nothing fitted to measurements, ran from the clean face for up to 100 cycles. Residues can go on building up for thousands, so even a growth that isn't marked as still changing may later fall, or stop. By-products never return, one with a metal, Si or B but no C or H leaves no faster than its vapour pressure in that functional allows (where it isn't also a reactant, and the calculated solids and 100 Pa of O2 can make it up; RPBE's is often many powers of ten above the others', and can give false etching), and the face keeps its structure. In a cycle, residues stay on top and block the face, and a solid that their chemical potentials favour is only noted. The precursor was also run by itself, on the steps that all its cycles on this face share, and once more with its metal's carbides, nitrides, oxides and phosphides free to grow and one atomic layer of the film within reach. Any carbon of its own can also become graphite, with no barrier, in a third such run, and in no other. In those three its own O, and its N except on a nitride, are crowded as its other fragments are. No other solid has a surface of its own, so the model can miss the growth of an oxide that ends a real window. The cycles ended sooner only where they repeated exactly, or were very slow to integrate. Any others are marked as still changing if their deposit varied by over 5% plus 0.005 atoms a nm² in the last 30, unless they swing. A swing's mean can depend on the time steps. The metal and each calculated compound of the film's two elements can grow, with no barrier to nucleation or to mixing, though a bare metal atom reaches a compound only through its pure solid, and one atomic layer of the earlier film can react in each cycle, or in the whole of a reactant's run by itself. Many windows rest on that depth. Bare foreign adatoms that are under 1e-20 a site name no solid, unless the face also holds islands of them, or bare carbon chains.", "crowding": "A fragment's binding weakens as in DFT's layers of it, or of one with the same two or more atoms other than H, and steeply beyond the densest, which a small cell can make too sharp for a large ligand. Any other, and NH3, is raised by the layer's spreading pressure times its van der Waals footprint, and if it's volatile by at most its binding. Any attraction in DFT's layers is left out, unless single atoms gather into islands. A gas with a calculated vapour pressure counts as volatile above 1e-4 Pa, a sharp switch that can itself start or stop the growth. Only this cycle's own layers lend their curves, so another cycle on this face may crowd the same fragment differently. A molecule that may lie on top of the layer takes almost no room, so one that evaporates slowly can pile up past a layer. A metal complex's saddle is raised as its reactants are, and any other by the mean of its two sides. There are no hydrogen bonds between unlike species, so NH3 and H2O are hindered too much. In 5678 of our rev-vdW-DF2 calculations of a fragment or a saddle in a layer of another, made after this rule was chosen, the mean rise was 0.52 eV, and 0.80 eV by this rule, whose mean error was 0.50 eV (77% of the rises' mean size). 40% of those layers were of O, CO, Cl or F, and 75% on pure metals. A full layer can jam, since a step's products need their whole size in it, which can give a false lack of growth. Growth can be very sensitive to those sizes: making one residue 7% smaller cut one cycle's a hundredfold, and giving fragments that differ only in H their own sizes, in place of one, moved some onsets by over 200 K, in several functionals alike. The model also assumes that H crowds only H, that bare metal atoms crowd only each other, that a co-reactant's own O, N, halogen, Si, B, Al or Zn species crowd only each other (but for O beside a halide or oxide precursor), and that all the rest crowd each other. In DFT's layers those groups do crowd each other. The assumption stands in for a real layer's defects and for reactions on top of it, so the groups' amounts can add up to more than a real face holds. One further run has a single group. Where a layer was calculated in two cells, and its lone fragment binds more strongly in the wider one than in the narrower, that gain is left out, as is any smaller repulsion."}, "checks_against_measurements": ["This model missed our pass mark against published processes (70% of each outcome right, and temperatures within 50 K, better than guessing their median and 75% in order). So did an earlier version, whose cases guided its changes. It ran at its own doses, on flat faces, and is fitted to no case, but wasn't built blind to any. Growth counted, self-limited or not, at any temperature that the paper tried, unless one foreign solid stayed favoured. The figures are rev-vdW-DF2's. Its new cases are too few for a pass. Of 6 processes that grew the metal, it grew it in 3, but all of those are just old cases with one more dose. In 6 that grew an oxide or a nitride, it grew no metal, but nothing else either. For 7 precursors, its temperatures of decomposition were a mean 219 K from the published ones (42% of the absolute temperature; +162 K with its sign), or 120 K (23%; +40 K) if their carbon can become graphite, against 85 K for guessing their median. Many of the published ones are only upper bounds, and one is disputed. On the old cases, which are no test of the changes, it grew the metal in 19 of the 24 that did (RPBE in 4, and rev-vdW-DF2 in 2 if every adsorbate crowds every other), and wrongly in 3 of the 11 that didn't. It was off by 78 K (16%; +58 K) in 18 lowest reported temperatures of growth, against 47 K for guessing, and by 267 K (50%; +255 K) in 8 of decomposition, or 126 K (24%; +37 K) with graphite, against 86 K. Temperatures outside 50 to 650 °C count as those ends, and without graphite 9 of the 15 precursors didn't decompose below 650 °C. Most of the processes that grew the metal burn the ligands of Ru, Rh or Ir, and none confirms the model's growth from a chloride, or of a silicide or an aluminide.", "The model also missed our pass mark on published processes for Co, Cu, Ni, Pt, W and four nitrides, with no silicide or aluminide among them. They were listed beforehand, but the model was then changed after runs on closely related cycles, and a few weren't calculated. In rev-vdW-DF2 it grew the metal in 13 of 15 that did (7 if every adsorbate crowds every other, and 4 in RPBE), though two of those were only a Cu precursor's own decomposition. The count stayed at 13 until more of nitrogen's steps were added, which made it 14, but that came after these results had been seen, so the gain is no test. It grew the metal in just 2 of 12 more that had been set aside as poorer tests. It grew a conducting nitride in 2 of 10 that did, and only from 450 °C. Of 28 that gave an oxide, another nitride or nothing, it wrongly grew the conductor in 11 (4 with that crowding), and nothing in 14. With O₂ or O₃ as the only co-reactant, all 12 processes of Co, Cu, Ni and W really gave oxides, but it gave the metal in 7. It was off by a mean 122 K (23% of the absolute temperature; +89 K with its sign) in 11 lowest reported temperatures of growth, most of all on the nitrides, against 79 K for guessing their median. In 11 temperatures of decomposition, many only bounds and none on Cu or Ni, it was off by 264 K (51%; +264 K), or 135 K (26%; +84 K) with graphite, against 66 K. Those figures count as 650 °C the 2 that didn't grow below that, and the 7 that didn't decompose (1 with graphite).", "Against the tabulated enthalpies of 26 whole reactions of 12 precursors (halides, carbonyls and RuO₄), for each molecule of precursor, the mean absolute error was 1.57 eV (47% of the mean size) in rev-vdW-DF2, 1.59 (47%) in r²SCAN+rVV10, 1.94 (57%) in optB88-vdW and 1.76 (52%) in RPBE. Every one was too far uphill in every method, so the methods' spread doesn't show this error. VASP repeated three of them in all but RPBE, and was a further 0.05 to 0.36 eV uphill (2% to 13% of the error). In rev-vdW-DF2, 93 differences between them of over 0.3 eV (5.1 on average) were 15% off, and 95% had the right sign. So rev-vdW-DF2 missed our pass mark (0.5 eV and 15%). For 3 that burn two precursors' ligands, the mean absolute error was 5.53 eV (8.9% of the mean size) in rev-vdW-DF2, 4.46 (7.1%) in r²SCAN+rVV10, 5.67 (9.1%) in optB88-vdW and 4.88 (7.8%) in RPBE. So rev-vdW-DF2 missed our pass mark (the same).", "Against 15 barriers of small molecules on Ru, Rh, Ir and NiAl, derived from measurements (three are those of functionals that match molecular beams, one of them RPBE), the mean absolute error was 0.41 eV (46% of the mean size) in rev-vdW-DF2, 0.50 (55%) in r²SCAN+rVV10, 0.35 (39%) in optB88-vdW and 0.16 (18%) in RPBE. On average rev-vdW-DF2 put the 7 from the gas 0.56 eV (77%) too low, the 5 splittings on the surface 0.29 eV (31%) too low and the 3 recombinations 0.28 eV (22%) too high. In rev-vdW-DF2, 29 differences between them of over 0.2 eV (0.87 on average) were 58% off, and 86% had the right sign. So rev-vdW-DF2 missed our pass mark (0.2 eV and 25%, with differences under 50% off and 85% right in sign). RPBE met it. Trends between faces are barely tested. No measured case had a halogen, a precursor or a large ligand, or was on Mo or a silicide.", "Against 9 binding energies of H, O and small molecules on Ru, Rh and Ir, derived from measurements, the mean absolute error was 0.33 eV (29% of the mean size) in rev-vdW-DF2, 0.49 (43%) in r²SCAN+rVV10, 0.33 (29%) in optB88-vdW and 0.29 (25%) in RPBE. In rev-vdW-DF2, all of them were too strong. RPBE's error is mostly that of NH₃ and two alkanes, which it binds too weakly or not at all. In rev-vdW-DF2, 7 differences between them of over 0.2 eV (0.61 on average) were 25% off, and 100% had the right sign. So rev-vdW-DF2 missed our pass mark (0.2 eV and 25%, with differences under 50% off and 85% right in sign). Trends between faces are barely tested. No measured case had a halogen, a precursor or a large ligand, or was on Mo or a compound."], "this_network": {"fragments": 93, "steps": {"with a saddle": 131, "dropped, since a fragment of theirs falls apart by itself": 1}, "layers": 16}, "how_steps_are_given": "Each functional's list is the reaction energy and the barrier (electronic, in eV), and log10 of the rate constant per second at 200, 300 and 400 °C. All are for the bare face, and count from reactants that lie apart, so crowding changes them. A rate is the constant times each reactant's coverage, and a landing's is for one site at its dose's pressure. The bonds and the prefactor are rev-vdW-DF2's, and the prefactor goes with the electronic barrier at 300 °C. The lists of fastest steps rank only scissions, chosen transfers and desorption, and not additions or most other reverse steps, which may be faster.", "cycle": {"simulation": "rev-vdW-DF2's at 350 °C", "outcome": "unlimited growth, off the film's composition", "its last cycle's balance for each Cu atom, to two figures, without traces but with side reactions, which an endless supply of gas can make huge": "0.5 [Cu(iPr-amd)]2(g) + 0.048 [AlCl3]2(g) + 0.44 AlCl3(g) → Cu(s) + 0.061 AlHCl2(g) + 0.48 AlCl(g) + 0.095 HiPr-amd(g) + 0.77 CH3CH(CH3)NC(CH3)NC(CH3)CH3(g) + 0.12 CH3CH(CH3)NCHCH3(g) + 0.083 CH3CCH(g) + 0.14 HCN(g) + HCl(g)", "route": "One closed route along that cycle's net flows, for one unit of Cu. Others run beside it, so its net reaction needn't be the balance. On balance this route takes up no H2.", "net": {"reaction": "1/2 [Cu(iPr-amd)]2(g) + 1/2 AlCl3(g) → Cu(s) + 1/2 AlCl(g) + CH3CH(CH3)NC(CH3)NC(CH3)CH3(g) + HCl(g)", "electronic energy, and free energy at 200, 300 and 400 °C with each gas at 1 bar, in eV": {"rev-vdW-DF2": [2.21, 0.79, 0.53, 0.27], "r²SCAN+rVV10": [2.46, 1.05, 0.79, 0.53], "optB88-vdW": [2.3, 0.88, 0.62, 0.36], "RPBE": [1.83, 0.41, 0.15, -0.11]}, "agreement": "The functionals agree on the sign at 300 °C, where they differ by up to 0.64 eV, or 122% of its mean size.", "by_other_methods": {"about": "Enthalpy at 298 K, partly from measurement. The gases and the solid's free atoms are in each method, in Gaussians, with rev-vdW-DF2's vibrations. The atoms condense by their elements' measured enthalpies of sublimation (CRC Handbook, 2000), and a compound forms from its elements in rev-vdW-DF2. It has no spin–orbit coupling, whose lowering of a heavy atom would put deposition further downhill. No rate or simulation uses it. Against the tabulated enthalpies of 12 reductions of gaseous halides and oxides by H₂, the mean absolute error was 0.46 eV (20% of the mean size) in ωB97M-V, 0.55 (23%) in ωB97M(2) and 0.35 (15%) in CCSD(T). So ωB97M-V missed our pass mark (0.5 eV and 15%). On the 26 reactions by which the slabs' methods were checked, the mean absolute error was 0.72 eV (21% of the mean size) in ωB97M-V, 0.85 (25%) in ωB97M(2) and 0.32 (9.4%) in CCSD(T). On the 3 that burn ligands, the mean absolute error was 1.68 eV (2.7% of the mean size) in ωB97M-V, 1.68 (2.7%) in ωB97M(2) and 0.32 (2.1%) in CCSD(T) (on the 1 that gave a value). No scored case had Rh or Ir.", "enthalpy_at_25_°C_eV": {"ωB97M-V": 2.22, "ωB97M(2)": 2.6}}}, "doses": [{"dose": "[Cu(iPr-amd)]2", "sum": "1/2 [Cu(iPr-amd)]2(g) → Cu(s) + CH3CH(CH3)NC(CH3)NC(CH3)CH3(g) + 1/2 H2(g)", "steps": [{"step": "[Cu(iPr-amd)]2(g) → 2 Cu(iPr-amd)*", "times": "1/2", "rev-vdW-DF2": [-4.53, 0.0, 3.6, 3.6, 3.5], "r²SCAN+rVV10": [-5.35, 0.0, 3.6, 3.6, 3.5], "optB88-vdW": [-4.58, 0.0, 3.6, 3.6, 3.5], "RPBE": [-1.78, 0.0, 3.6, 3.6, 3.5]}, {"step": "Cu(iPr-amd)* → Cu* + iPr-amd*", "rev-vdW-DF2": [0.0, 0.48, 7.9, 8.7, 9.3], "r²SCAN+rVV10": [0.11, 0.61, 6.4, 7.5, 8.3], "optB88-vdW": [-0.03, 0.42, 8.5, 9.2, 9.7], "RPBE": [-0.07, 0.43, 8.4, 9.1, 9.7], "bonds_at_the_saddle": "Cu–N 2.70 Å", "log10_prefactor": 12.9}, {"step": "iPr-amd* → CH3CH(CH3)NC(CH3)NC(CH3)CH3* + H*", "rev-vdW-DF2": [0.27, 1.4, -0.4, 1.8, 3.5], "r²SCAN+rVV10": [0.09, 1.29, 0.7, 2.8, 4.3], "optB88-vdW": [0.29, 1.43, -0.7, 1.7, 3.3], "RPBE": [0.47, 1.51, -1.6, 0.9, 2.7], "bonds_at_the_saddle": "C–H 2.22 Å", "log10_prefactor": 14.2}, {"step": "CH3CH(CH3)NC(CH3)NC(CH3)CH3* → CH3CH(CH3)NC(CH3)NC(CH3)CH3(g)", "rev-vdW-DF2": [2.26, 2.26, -3.1, 1.0, 3.8], "r²SCAN+rVV10": [2.57, 2.57, -6.4, -1.7, 1.5], "optB88-vdW": [2.37, 2.37, -4.2, 0.1, 3.0], "RPBE": [0.4, 0.4, 13.0, 13.1, 13.1], "log10_prefactor": 20.9}, {"step": "2 H* → H2*", "times": "1/2", "rev-vdW-DF2": [0.45, 1.13, 1.8, 3.9, 5.4], "r²SCAN+rVV10": [0.78, 1.2, 1.1, 3.3, 4.8], "optB88-vdW": [0.41, 1.2, 1.1, 3.3, 4.9], "RPBE": [0.34, 1.17, 1.5, 3.6, 5.1], "bonds_at_the_saddle": "H–H 1.23 Å", "log10_prefactor": 13.9}, {"step": "H2* → H2(g)", "times": "1/2", "rev-vdW-DF2": [0.04, 0.04, 11.5, 11.4, 11.4], "r²SCAN+rVV10": [0.04, 0.04, 11.6, 11.5, 11.4], "optB88-vdW": [0.06, 0.06, 11.4, 11.3, 11.3], "RPBE": [-0.01, 0.0, 12.1, 11.9, 11.7], "log10_prefactor": 11.8}, {"step": "Cu* → Cu(s)", "reaction_energy_eV": {"rev-vdW-DF2": 0.0, "r²SCAN+rVV10": 0.02, "optB88-vdW": -0.02, "RPBE": 0.13}}]}, {"dose": "AlCl3", "sum": "1/2 AlCl3(g) → 1/2 AlCl(g) + Cl*", "steps": [{"step": "AlCl3(g) → AlCl3*", "times": "1/2", "rev-vdW-DF2": [-1.56, 0.0, 4.0, 4.7, 4.8], "r²SCAN+rVV10": [-1.78, 0.0, 3.1, 4.2, 4.7], "optB88-vdW": [-1.61, 0.0, 3.8, 4.7, 4.8], "RPBE": [-0.78, 0.0, 4.8, 4.8, 4.8]}, {"step": "AlCl3* → AlCl2* + Cl*", "times": "1/2", "rev-vdW-DF2": [0.02, 0.07, 12.1, 12.2, 12.3], "r²SCAN+rVV10": [0.01, 0.05, 12.3, 12.4, 12.4], "optB88-vdW": [0.06, 0.06, 12.1, 12.3, 12.3], "RPBE": [0.02, 0.05, 12.3, 12.4, 12.4], "bonds_at_the_saddle": "Al–Cl 3.07 Å", "log10_prefactor": 12.8}, {"step": "AlCl2* → AlCl* + Cl*", "times": "1/2", "rev-vdW-DF2": [-0.06, 0.3, 9.2, 9.7, 10.1], "r²SCAN+rVV10": [-0.18, 0.26, 9.6, 10.1, 10.4], "optB88-vdW": [0.01, 0.36, 8.5, 9.2, 9.6], "RPBE": [-0.15, 0.3, 9.2, 9.7, 10.1], "bonds_at_the_saddle": "Al–Cl 2.88 Å", "log10_prefactor": 12.3}, {"step": "AlCl* → AlCl(g)", "times": "1/2", "rev-vdW-DF2": [1.9, 1.9, -3.9, -0.6, 1.8], "r²SCAN+rVV10": [2.39, 2.39, -9.2, -4.9, -1.9], "optB88-vdW": [1.8, 1.8, -2.8, 0.3, 2.5], "RPBE": [1.69, 1.69, -1.7, 1.3, 3.3], "log10_prefactor": 16.1}]}, {"dose": "H2", "sum": "1/2 H2(g) + Cl* → HCl(g)", "steps": [{"step": "H2(g) → H2*", "times": "1/2", "rev-vdW-DF2": [-0.04, 0.0, 5.8, 5.7, 5.7], "r²SCAN+rVV10": [-0.04, 0.0, 5.8, 5.7, 5.7], "optB88-vdW": [-0.06, 0.0, 5.8, 5.7, 5.7], "RPBE": [0.01, 0.01, 5.8, 5.7, 5.7]}, {"step": "H2* → 2 H*", "times": "1/2", "rev-vdW-DF2": [-0.45, 0.68, 3.5, 4.6, 5.3], "r²SCAN+rVV10": [-0.78, 0.42, 6.2, 6.8, 7.3], "optB88-vdW": [-0.41, 0.79, 2.3, 3.6, 4.5], "RPBE": [-0.34, 0.83, 2.0, 3.3, 4.3], "bonds_at_the_saddle": "H–H 1.23 Å", "log10_prefactor": 10.6}, {"step": "Cl* + H* → HCl*", "rev-vdW-DF2": [1.54, 1.6, -3.3, -0.4, 1.7], "r²SCAN+rVV10": [1.88, 1.97, -7.2, -3.6, -1.1], "optB88-vdW": [1.56, 1.66, -3.9, -0.9, 1.2], "RPBE": [1.42, 1.58, -3.1, -0.2, 1.8], "bonds_at_the_saddle": "Cl–H 1.48 Å", "log10_prefactor": 13.7}, {"step": "HCl* → HCl(g)", "rev-vdW-DF2": [0.26, 0.26, 11.5, 11.9, 12.1], "r²SCAN+rVV10": [0.25, 0.25, 11.6, 12.0, 12.2], "optB88-vdW": [0.28, 0.28, 11.2, 11.7, 11.9], "RPBE": [-0.02, 0.0, 13.0, 13.1, 13.1], "log10_prefactor": 14.1}]}]}, "competing_reactions": {"fastest_steps_of_each_reactant_and_ligand": {"Cu(iPr-amd)*": [{"step": "Cu(iPr-amd)* → Cu* + iPr-amd*", "values": "as above"}, {"step": "Cu(iPr-amd)* → Cu(CH3CH(CH3)NC(CH3)NC(CH3)CH3)* + H*", "rev-vdW-DF2": [0.5, 1.51, 0.2, 2.7, 4.4], "r²SCAN+rVV10": [0.61, 1.49, 0.4, 2.8, 4.5], "optB88-vdW": [0.46, 1.53, 0.0, 2.5, 4.2], "RPBE": [0.53, 1.47, 0.6, 3.0, 4.7], "bonds_at_the_saddle": "C–H 1.96 Å", "log10_prefactor": 15.9}, {"step": "Cu(iPr-amd)* + H* → Cu* + HiPr-amd*", "rev-vdW-DF2": [0.39, 1.39, -0.9, 1.6, 3.4], "r²SCAN+rVV10": [0.53, 1.62, -3.4, -0.4, 1.7], "optB88-vdW": [0.41, 1.45, -1.5, 1.1, 3.0], "RPBE": [-0.12, 1.25, 0.6, 2.9, 4.5], "bonds_at_the_saddle": "Cu–N 2.15 Å, N–H 1.46 Å", "log10_prefactor": 13.9}, {"step": "Cu(iPr-amd)* → Cu(iPr-amd)(g)", "rev-vdW-DF2": [4.47, 4.47, -26.4, -18.3, -12.6], "r²SCAN+rVV10": [5.14, 5.14, -33.5, -24.2, -17.7], "optB88-vdW": [4.53, 4.53, -27.0, -18.8, -13.1], "RPBE": [2.66, 2.66, -7.1, -2.4, 0.9], "log10_prefactor": 21.0}], "AlCl3*": [{"step": "AlCl3* → AlCl2* + Cl*", "values": "as above"}, {"step": "AlCl3* → AlCl3(g)", "rev-vdW-DF2": [1.56, 1.56, 0.1, 2.8, 4.7], "r²SCAN+rVV10": [1.78, 1.78, -2.2, 0.9, 3.1], "optB88-vdW": [1.61, 1.61, -0.4, 2.4, 4.3], "RPBE": [0.78, 0.78, 8.4, 9.7, 10.6], "log10_prefactor": 16.6}], "H2*": [{"step": "H2* → H2(g)", "values": "as above"}, {"step": "H2* → 2 H*", "values": "as above"}], "iPr-amd*": [{"step": "iPr-amd* → CH3CH(CH3)NCCH3* + CH3CH(CH3)N*", "rev-vdW-DF2": [-0.44, 1.16, 0.2, 2.2, 3.6], "r²SCAN+rVV10": [-0.49, 1.37, -2.0, 0.4, 2.1], "optB88-vdW": [-0.53, 1.12, 0.7, 2.6, 4.0], "RPBE": [-0.49, 1.25, -0.8, 1.4, 2.9], "bonds_at_the_saddle": "C–N 1.93 Å", "log10_prefactor": 12.4}, {"step": "iPr-amd* → CH3CH(CH3)NC(CH3)NC(CH3)CH3* + H*", "values": "as above"}, {"step": "iPr-amd* → CH3CH(CH3)NC(CH3)N* + CH3CHCH3*", "rev-vdW-DF2": [-0.43, 1.65, -2.8, 0.2, 2.2], "r²SCAN+rVV10": [-0.65, 1.75, -3.8, -0.7, 1.5], "optB88-vdW": [-0.5, 1.52, -1.4, 1.3, 3.2], "RPBE": [-0.63, 1.5, -1.1, 1.5, 3.4], "bonds_at_the_saddle": "N–C 2.51 Å", "log10_prefactor": 14.7}]}, "the_precursor_alone": {"about": "One dose and purge of the precursor on the clean face at 400 °C, in rev-vdW-DF2's simulation.", "gases_given_off_less_taken_up_per_nm2": {"CH3CH(CH3)NC(CH3)NC(CH3)CH3(g)": 20, "[Cu(iPr-amd)]2(g)": -18, "H2(g)": 16, "HiPr-amd(g)": 10, "CH3CH(CH3)NCHCH3(g)": 6.7, "CH3CCH(g)": 4.5, "HCN(g)": 1.3}, "left_on_each_nm2": {"Cu*": 6.5, "N*": 6.1, "CHCC*": 1.6, "C*": 0.95}, "one_of_its_routes": "2/5 CuAl2(s) + [Cu(iPr-amd)]2(g) → 4/5 Cu3Al(s) + HiPr-amd(g) + CH3CH(CH3)NC(CH3)NC(CH3)CH3(g)", "steps": [{"step": "[Cu(iPr-amd)]2(g) → 2 Cu(iPr-amd)*", "values": "as above"}, {"step": "Cu(iPr-amd)* → Cu* + iPr-amd*", "times": "2", "values": "as above"}, {"step": "iPr-amd* → CH3CH(CH3)NC(CH3)NC(CH3)CH3* + H*", "values": "as above"}, {"step": "iPr-amd* + H* → HiPr-amd*", "rev-vdW-DF2": [0.39, 1.16, 0.6, 2.7, 4.2], "r²SCAN+rVV10": [0.42, 1.39, -1.9, 0.7, 2.5], "optB88-vdW": [0.44, 1.18, 0.3, 2.5, 4.0], "RPBE": [-0.06, 0.99, 2.4, 4.2, 5.5], "bonds_at_the_saddle": "N–H 1.42 Å", "log10_prefactor": 12.9}, {"step": "HiPr-amd* → HiPr-amd(g)", "rev-vdW-DF2": [1.44, 1.44, 4.6, 7.0, 8.7], "r²SCAN+rVV10": [1.71, 1.71, 1.6, 4.6, 6.6], "optB88-vdW": [1.53, 1.53, 3.5, 6.2, 8.0], "RPBE": [0.2, 0.2, 13.0, 13.1, 13.1], "log10_prefactor": 19.7}, {"step": "CH3CH(CH3)NC(CH3)NC(CH3)CH3* → CH3CH(CH3)NC(CH3)NC(CH3)CH3(g)", "values": "as above"}, {"step": "Cu* → Cu(s)", "times": "2", "values": "as above"}, {"step": "3/5 CuAl2(s) → 1/5 Cu3Al(s) + Al*", "times": "2/3", "reaction_energy_eV": {"rev-vdW-DF2": 0.17, "r²SCAN+rVV10": 0.07, "optB88-vdW": 0.18, "RPBE": 0.17}}, {"step": "3 Cu(s) + Al* → Cu3Al(s)", "times": "2/3", "reaction_energy_eV": {"rev-vdW-DF2": -0.78, "r²SCAN+rVV10": -0.77, "optB88-vdW": -0.75, "RPBE": -0.78}}]}, "by_thermodynamics": {"about": "Each reactant's most favourable overall reaction by itself or with the film, whatever its rate, among the calculated solids and this network's gases, by rev-vdW-DF2's free energy at 300 °C.", "[Cu(iPr-amd)]2": {"reaction": "82/3 CuAl2(s) + [Cu(iPr-amd)]2(g) → 16/3 Al4C3(s) + 88/3 CuAl(s) + 4 AlN(s) + 17 H2(g)", "electronic energy, and free energy at 200, 300 and 400 °C with each gas at 1 bar, in eV": {"rev-vdW-DF2": [-14.04, -25.14, -26.61, -28.1], "r²SCAN+rVV10": [-17.19, -28.29, -29.75, -31.24], "optB88-vdW": [-18.0, -29.1, -30.56, -32.05], "RPBE": [-6.79, -17.88, -19.35, -20.84]}, "agreement": "The functionals agree on the sign at 300 °C, where they differ by up to 11.21 eV, or 42% of its mean size."}, "AlCl3": {"reaction": "AlCl3(g) → 1/2 [AlCl3]2(g)", "electronic energy, and free energy at 200, 300 and 400 °C with each gas at 1 bar, in eV": {"rev-vdW-DF2": [-0.63, -0.22, -0.14, -0.06], "r²SCAN+rVV10": [-0.72, -0.3, -0.23, -0.15], "optB88-vdW": [-0.65, -0.24, -0.16, -0.08], "RPBE": [-0.46, -0.05, 0.03, 0.11]}, "agreement": "The functionals disagree on the sign at 300 °C, where they differ by up to 0.26 eV, or 186% of its mean size."}, "H2": "none"}, "decomposition_in_the_gas": {"method": "Single points in Gaussian bases in our DFT code, on PBE0-D3(BJ) structures, for the single steps that a search with the learned potential OrbMol-v2 found likeliest. Saddles have transition-state theory's rates, and bonds that break without one a ceiling, from rejoining at every collision. The rates are for 10 Pa of the vapour in 100 Pa of N2, and are forward ones alone, so less is lost where the products rejoin. Surfaces, chains and routes of several steps aren't counted, and can be far faster. Against 5 measured rates of silanes' and aluminium alkyls' eliminations at high pressure, the rates were off by a mean factor of 18.1 in ωB97M-V, 19.8 in PBE0-D3(BJ) and 86.0 in r²SCAN-D4. As free-energy barriers, in ωB97M-V, 8 differences between them of over 0.2 eV (0.68 on average) were 29% off, and 100% had the right sign. So ωB97M-V missed our pass mark (tenfold, with differences under 50% off and 85% right in sign). No transition metal's rate was checked, nor the slowing at low pressure. These rates aren't in the simulation.", "[Cu(iPr-amd)]2": {"fastest_at_400_°C": "Cu(iPr-amd) → CuH + CH3CH(CH3)NC(CH3)NC(CH3)CH3", "doubts": ["These are the rates of the route through single Cu(iPr-amd) alone, and neither the vapour's rate nor a ceiling on it: at 300 °C it's mostly oligomers, which may decompose far faster by themselves."], "log10 of the calculated channels' forward rate per second at 200, 300 and 400 °C": {"ωB97M-V": [-9.6, -4.2, -0.9], "PBE0-D3(BJ)": [-11.1, -5.0, -1.5], "r²SCAN-D4": [-12.3, -6.6, -3.1], "ωB97M(2)": [-13.4, -6.9, -2.8]}, "notes_on_the_results": {"doubts": ["The splitting of Cu2(iPr-amd)2 isn't counted as decomposition. In ωB97M-V, under 0.1% of the formula units in 10 Pa are single Cu(iPr-amd) at 100 °C, and under 0.1% at 400 °C. The total lacks their reactions with each other, and the oligomers' own channels."]}}, "AlCl3": {"fastest_at_400_°C": "AlCl3 → AlCl2 + Cl", "log10 of a ceiling on the calculated channels' forward rate per second at 200, 300 and 400 °C": {"ωB97M-V": [-40.4, -30.4, -24.0], "PBE0-D3(BJ)": [-38.6, -28.8, -22.6], "r²SCAN-D4": [-38.8, -29.1, -22.9], "ωB97M(2)": [-39.3, -29.6, -23.4], "CCSD(T)": [-39.3, -29.6, -23.4]}, "notes_on_the_results": {"doubts": ["The splitting of Al2Cl6 isn't counted as decomposition. In ωB97M-V, 0.134% of the formula units in 10 Pa are single AlCl3 at 100 °C, and 99.8% at 400 °C. The total lacks their reactions with each other, and the oligomers' own channels."]}}, "H2": {"fastest_at_400_°C": "H2 → 2 H", "log10 of a ceiling on the calculated channels' forward rate per second at 200, 300 and 400 °C": {"ωB97M-V": [-39.8, -31.6, -25.8], "PBE0-D3(BJ)": [-38.0, -30.1, -24.5], "r²SCAN-D4": [-39.4, -31.3, -25.6], "ωB97M(2)": [-39.8, -31.6, -25.8], "CCSD(T)": [-40.2, -31.9, -26.1]}}}}, "simulated_growth": {"about": "Simulated every 25 °C. Growth is the metal's atoms a nm² in the last cycle, and counts from 0.15. It's unlimited, as in chemical vapour deposition, if it's over 30 or if a dose of the precursor by itself still deposits over a quarter as much after 200 to 1,900 s of it, on the shared steps, which lack any traps or routes that this cycle's add. That deposit may then still be changing, by tenfold or more. What one reactant deposits otherwise is named at about that share, and etching is a net loss of the metal. Such rates assume an endless supply of gas. Self-limited growth needn't be saturated, since the cycle may clear the residues that stop a reactant by itself. A window is where growth is self-limited, the metal's share of the deposit is within 9 at.% of the film's, the precursor doesn't go on depositing with its residues, and no foreign solid is named. One is named only if it's favoured at the end of every dose (in unlimited growth, of the precursor's), among the elements and the incomplete set of compounds, nearly all binary, that were calculated. The face also has to hold over one atom a nm² of each of its foreign elements, even if only in whole ligands, so a solid may be favoured within a window too. Of several, the one that gains most for each of its atoms is named, though another may be more stable. Where the cycles swing, and no solid passes that test in all of them, one that passes it in over half of them is named. Wherever growth passed those tests as self-limited, up to five cycles were also run with the precursor's dose 100 times as long, and likewise with that of any co-reactant with Al or Zn. The precursor's part of a deposit is its metal, and that co-reactant's is all the rest. Unless that part was then under 4.5 atoms a nm², or under 7.5 times the usual growth, whole runs followed with the dose 10 and 100 times as long, and one that swings gives its mean. A rise from one length to the next is steep if each usual dose's length adds over 0.15 atoms a nm², and over a quarter of the usual growth. Growth doesn't count as self-limited where that part passes 45 atoms a nm² (80 for the precursor on a metal, with a co-reactant of Si or B, or with one of Al or Zn where the precursor alone deposits under 0.15) with or after a steep rise, even if it then levels off. Where the hundredfold dose gave under 45, but over 13.5 and over 22.5 times the usual growth, a dose 1,000 times as long was run too, which counts only if its own rise is steep. All those runs start from the clean face, which a longer dose can poison sooner, so a rise can be missed. The amounts are given up to 400 °C, and not for the further runs. All four functionals put every checked deposition from a halide, a carbonyl or RuO4 too far uphill, by about half of its enthalpy's mean size, so a lack of growth, or etching, may be false even where they agree.", "doubt": "Any metal from the precursor by itself grows at this compound face's rates, though it would soon cover the face, so such growth may be false. At 325 °C in r²SCAN+rVV10 the deposit rises in step with the precursor's dose, though the precursor alone deposits almost nothing. That run has only the shared steps, and may crowd the precursor's own O, N or Si differently, so either result may be false. As the precursor lands, a ligand already lets go of much of its hold on the metal, so its binding includes that, and its first barriers aren't those of the whole molecule. Whether a search finds such a form is partly chance, and can make similar precursors' binding differ by over 2 eV. The precursor's carbon has no sink in the model's main runs, so any that stays shuts the face, and limits the growth by assumption. A lack of deposition by the precursor alone, or a window's upper end, is therefore no sign that it's stable. In the other limit, if its carbon can also become graphite with no barrier, which may be too easy, the precursor alone first goes on depositing at 400 °C in rev-vdW-DF2. Only bare C atoms and chains become graphite, so any other fragments can jam the face, and delay that by over 100 K. Growth counts as self-limited at 250 to 300 °C in r²SCAN+rVV10; 350 to 400 °C in RPBE, though it's unlimited at a lower temperature. Only thresholds tell the two apart, so it may still rise in step with the dose. At 125 °C in RPBE the cycles don't settle, but swing, and their mean is given. Such swings need the model's uniform layer, and may not be real. Near or below the simulated amounts of Cu*, C*, Cl* and N*, DFT's layers rebuild the face or react, so their saturation is unsure, and a real face may go on reacting.", "rev-vdW-DF2": {"outcomes": {"50 °C": "no growth of CuAl2, with solid AlN favoured", "75 to 225 °C": "no growth of CuAl2, with solid C favoured", "250 to 325 °C": "no growth of CuAl2", "350 to 375 °C": "unlimited growth, off the film's composition", "400 to 650 °C": "unlimited growth, off the film's composition, with solid C favoured"}, "°C": [100, 150, 200, 250, 300, 350, 400], "Cu in a cycle": [0.043, 0.014, 0.058, 0.014, 0.052, 0.53, 5.8], "Al in a cycle": [0, 0, 0, 0, 0, 0, 0], "Cu from the precursor alone, with no sink for its carbon": [0.013, 0.0077, 0.006, 0.03, 0.029, 0.73, 6.1], "Cu from the precursor alone, if its residues can form solids, and its carbon graphite, with no barrier": [0.013, 0.0077, 0.0075, 0.043, 0.029, 0.0089, 0.15], "still_changing_in_the_last_cycle": "75 to 125 and 225 to 250 °C", "earlier_cycles_that_did_grow_where_the_last_doesn't,_if_ten_or_more": {"75 °C": 42, "100 °C": 14, "125 °C": 17, "150 °C": 13, "175 °C": 11, "200 °C": 39, "225 °C": 35, "250 °C": 26, "275 °C": 18, "300 °C": 14, "325 °C": 29}, "C left in broken ligands by its first dose": [0.39, 4.0, 13, 12, 5.1, 4.9, 5.9], "at_325_°C_where_the_cycles_give_no_growth": {"left_on_each_nm2": {"N*": 11, "Cu*": 6.5, "Cl*": 3.4, "CuCl*": 0.22}, "most_limiting_step": "CH* + N* → HCN*, in the dose and purge of H2. Its barrier on the bare face is 1.46 eV. Made ten times faster both ways, it raises the growth a few cycles later from 0.14 to 0.55, the most of 26 tried that pile up no residue. Over the last 20 of 200 more cycles the mean growth is 1.1 with that haste, and 0.14 without."}}, "r²SCAN+rVV10": {"outcomes": {"50 to 150 °C": "no growth of CuAl2, with solid AlN favoured", "175 °C": "no growth of CuAl2, with solid C favoured", "200 °C": "no growth of CuAl2", "225 °C": "unlimited growth, off the film's composition", "250 to 300 °C": "self-limited growth, off the film's composition", "325 °C": "growth, off the film's composition; the deposit rises steeply with a longer dose of [Cu(iPr-amd)]2, to several layers", "350 to 600 °C": "unlimited growth, off the film's composition", "625 to 650 °C": "unlimited growth, off the film's composition, with solid C favoured"}, "°C": [100, 150, 200, 250, 300, 350, 400], "Cu in a cycle": [0.042, 0.059, 0.14, 0.58, 5.6, 14, 250], "Al in a cycle": [-0.0099, -0.011, 0, 0, 0, 0, 0.025], "Cu from the precursor alone, with no sink for its carbon": [0.015, 0.024, 0.059, 0, 0.0075, 37, 250], "Cu from the precursor alone, if its residues can form solids, and its carbon graphite, with no barrier": [0.015, 0.024, 0.059, 0, 0.97, 0.19, 2.5], "atoms a nm² in a cycle with longer doses of [Cu(iPr-amd)]2": {"250 °C, where a longer dose's amounts are still changing": {"times as long": [1, 10, 100], "Cu": [0.58, 4.5, 5.9]}, "275 °C": {"times as long": [1, 10, 100], "Cu": [2.3, 5.4, 10]}, "300 °C": {"times as long": [1, 10, 100], "Cu": [5.6, 8.2, 27]}, "325 °C": {"times as long": [1, 10, 100], "Cu": [7.8, 15, 350]}}, "still_changing_in_the_last_cycle": "100, 150 to 225 and 300 °C", "earlier_cycles_that_did_grow_where_the_last_doesn't,_if_ten_or_more": {"175 °C": 46, "200 °C": 95}, "C left in broken ligands by its first dose": [0, 6.9, 14, 9.1, 5.1, 4.4, 0.82], "at_200_°C_where_the_cycles_give_no_growth": {"left_on_each_nm2": {"N*": 9.6, "Cu*": 6.5, "Cl*": 4.3, "NH*": 0.93}, "most_limiting_step": "Cu(iPr-amd)* → Cu(CH3CH(CH3)NC(CH3)NC(CH3)CH3)* + H*, in the dose and purge of [Cu(iPr-amd)]2. Its barrier on the bare face is 1.49 eV. Made ten times faster both ways, it raises the growth a few cycles later from 0.12 to 0.65, the most of 9 tried that pile up no residue. Over the last 20 of 200 more cycles the mean growth is 0.27 with that haste, and 0.062 without."}}, "optB88-vdW": {"outcomes": {"50 to 200 °C": "no growth of CuAl2, with solid C favoured", "225 to 325 °C": "no growth of CuAl2", "350 to 425 °C": "unlimited growth, off the film's composition", "450 to 650 °C": "unlimited growth, off the film's composition, with solid C favoured"}, "°C": [100, 150, 200, 250, 300, 350, 400], "Cu in a cycle": [0.0092, 0.021, 0.01, 0.026, 0.064, 0.36, 1.8], "Al in a cycle": [0, 0, 0, 0, 0, 0, 0], "Cu from the precursor alone, with no sink for its carbon": [0.0083, 0, 0.023, 0.02, 0.03, 0.23, 1.9], "Cu from the precursor alone, if its residues can form solids, and its carbon graphite, with no barrier": [0.0083, 0, 0.024, 0.021, 0.027, 0, 0.022], "still_changing_in_the_last_cycle": "100 and 175 °C", "earlier_cycles_that_did_grow_where_the_last_doesn't,_if_ten_or_more": {"50 °C": 27, "75 °C": 17, "100 °C": 12, "125 °C": 19, "150 °C": 15, "200 °C": 32, "225 °C": 22, "250 °C": 23, "275 °C": 14, "300 °C": 12, "325 °C": 66}, "C left in broken ligands by its first dose": [0.2, 7.2, 7.8, 3.7, 0.48, 0.92, 1.2], "at_325_°C_where_the_cycles_give_no_growth": {"left_on_each_nm2": {"N*": 11, "Cu*": 6.5, "Cl*": 5.2, "CuCl*": 0.17}, "most_limiting_step": "iPr-amd* → CH3CH(CH3)NC(CH3)NC(CH3)CH3* + H*, in the dose and purge of [Cu(iPr-amd)]2. Its barrier on the bare face is 1.43 eV. Made ten times faster both ways, it raises the growth a few cycles later from 0.14 to 0.87, the most of 18 tried that pile up no residue. Over the last 20 of 200 more cycles the mean growth is 0.74 with that haste, and 0.12 without."}}, "RPBE": {"outcomes": {"50 to 75 °C": "no growth of CuAl2, with solid AlN favoured", "100 to 125 °C": "no growth of CuAl2, with solid C favoured", "150 to 200 °C": "self-limited growth, off the film's composition, with solid C favoured", "225 °C": "unlimited growth, off the film's composition, with solid C favoured", "250 to 275 °C": "unlimited growth, off the film's composition", "300 to 325 °C": "no growth of CuAl2", "350 to 400 °C": "self-limited growth, off the film's composition", "425 to 650 °C": "unlimited growth, off the film's composition"}, "°C": [100, 150, 200, 250, 300, 350, 400], "Cu in a cycle": [0.013, 0.29, 0.33, 0.33, 0.14, 0.17, 0.5], "Al in a cycle": [0, 0, 0, 0, 0, 0, 0], "Cu from the precursor alone, with no sink for its carbon": [0, 0.016, 0.024, 0.17, 0.029, 0.038, 0.12], "Cu from the precursor alone, if its residues can form solids, and its carbon graphite, with no barrier": [0, 0.016, 0.024, 0.17, 0.027, 0.029, 0.026], "atoms a nm² in a cycle with longer doses of [Cu(iPr-amd)]2": {"150 °C, where a longer dose's amounts are still changing": {"times as long": [1, 10, 100], "Cu": [0.29, 0.82, 0.17]}, "175 °C, where a longer dose's amounts are still changing": {"times as long": [1, 10, 100], "Cu": [0.45, 0.14, 0.46]}, "200 °C, where a longer dose's amounts are still changing": {"times as long": [1, 10, 100], "Cu": [0.33, 0, 1.4], "Al": [0, -0.009, 0]}, "350 °C, where a longer dose's amounts are still changing": {"times as long": [1, 10, 100], "Cu": [0.17, 0.45, 2.0]}, "375 °C": {"times as long": [1, 10, 100], "Cu": [0.3, 0.87, 4.6]}, "400 °C": {"times as long": [1, 10, 100], "Cu": [0.5, 1.9, 11]}}, "still_changing_in_the_last_cycle": "100 and 150 to 350 °C", "earlier_cycles_that_did_grow_where_the_last_doesn't,_if_ten_or_more": {"100 °C": 31, "300 °C": 90, "325 °C": 83}, "where_the_layer_swings_from_cycle_to_cycle_so_that_the_last_ones'_mean_is_given": "125 °C", "C left in broken ligands by its first dose": [0.032, 0.87, 5.2, 13, 8.6, 3.0, 0.096], "at_125_°C_where_the_cycles_give_no_growth": {"left_on_each_nm2": {"Cu*": 6.5, "Cl*": 3.0, "CuCl*": 1.4, "CH3C(CH3)N*": 0.24}}}, "rev-vdW-DF2, if every adsorbate crowds every other": {"50 to 100 °C": "no growth of CuAl2", "125 to 300 °C": "no growth of CuAl2, with solid C favoured", "325 to 375 °C": "self-limited growth, off the film's composition, with solid C favoured", "400 °C": "self-limited growth, off the film's composition", "425 to 475 °C": "unlimited growth, off the film's composition, with solid C favoured", "500 to 650 °C": "unlimited growth, off the film's composition"}, "rev-vdW-DF2, if a metal atom can join or leave the film with one halogen, as at a kink": {"50 °C": "no growth of CuAl2, with solid AlN favoured", "75 to 225 °C": "no growth of CuAl2, with solid C favoured", "250 to 325 °C": "no growth of CuAl2", "350 to 375 °C": "unlimited growth, off the film's composition", "400 to 650 °C": "unlimited growth, off the film's composition, with solid C favoured"}}, "one_simulated_cycle": {"about": "Cycle 69 of rev-vdW-DF2's simulation at 350 °C, on each nm². Only the largest amounts are given.", "doses": [{"dose": "[Cu(iPr-amd)]2", "gases_given_off_less_taken_up": {"CH3CH(CH3)NC(CH3)NC(CH3)CH3(g)": 0.41, "H2(g)": 0.34, "[Cu(iPr-amd)]2(g)": -0.26, "CH3CH(CH3)NCHCH3(g)": 0.063, "HiPr-amd(g)": 0.05, "HCl(g)": 0.026, "HCN(g)": 0.011}, "left_after_its_purge": {"N*": 10, "Cu*": 6.5, "Cl*": 3.4, "CuCl*": 0.25, "CHCC*": 0.056}, "change_in_solids": {"Cu(s)": 0.53}}, {"dose": "AlCl3", "gases_given_off_less_taken_up": {"AlCl(g)": 0.25, "AlCl3(g)": -0.23, "AlHCl2(g)": 0.032, "[AlCl3]2(g)": -0.025}, "left_after_its_purge": {"N*": 10, "Cu*": 6.5, "Cl*": 3.9, "CuCl*": 0.27, "CHCC*": 0.064}, "change_in_solids": {"Cu(s)": -0.028}}, {"dose": "H2", "gases_given_off_less_taken_up": {"HCl(g)": 0.51, "H2(g)": -0.35, "HCN(g)": 0.06, "CH3CCH(g)": 0.04, "C2H2(g)": 0.011}, "left_after_its_purge": {"N*": 10, "Cu*": 6.5, "Cl*": 3.4, "CuCl*": 0.25}, "change_in_solids": {"Cu(s)": 0.026}}]}, "simulated_window_up_to_400_°C": {"rev-vdW-DF2": "none", "r²SCAN+rVV10": "none", "optB88-vdW": "none", "RPBE": "none", "agreement": "No functional has one.", "rev-vdW-DF2, if every adsorbate crowds every other": "none", "rev-vdW-DF2, if a metal atom can join or leave the film with one halogen, as at a kink": "none", "self-limited growth, without the window's other conditions": {"rev-vdW-DF2": "none", "r²SCAN+rVV10": "250 to 300 °C", "optB88-vdW": "none", "RPBE": "150 to 200 and 350 to 400 °C"}}}